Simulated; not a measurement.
{"series": "elimination from an adsorbed fragment, as the site changes (reaction: SiH₂Cl* + H* → SiH₂* + HCl(g); crystal: 4H-SiC; face: (0001) with bilayer steps; cover of the other sites: H)", "what_changes": "the site", "about": "These values are gathered from the members' own records, and the series may have further members that aren't given here. A pair of members is compared in the methods that have both. The methods disagree on it if two put it in opposite orders, each by more than any stated margin, and it's otherwise too close to tell if one is within that margin. Signs are counted likewise. A percentage is null where the mean size is within the margin. Agreement between methods doesn't show that they're right.", "quantities": [{"quantity": "the barrier from the lowest earlier minimum on the surface to the saddle, in eV", "methods_and_checks": [{"for": ["at an atom of a step's edge and a top atom bonded to it (C–SiH₂Cl and Si–H)", "at an atom of a step's edge and the lower terrace's nearest (C–SiH₂Cl and Si–H)"], "about": "Plane-wave PAW DFT on slabs in the DFT code, with no zero-point terms. A learned potential proposed the structures, r²SCAN+rVV10 converged them, and any other method is a single point on those. This sort of step hasn't been checked against measurements. Where 17 of our saddles' energies from the gas were set against experiments, mostly for small molecules on silicon and metals, r²SCAN+rVV10 was off by 0.38 eV on average (70% of their mean size), and too low in 16. On the same structures the error was 0.30 eV (55%) in rev-vdW-DF2, 0.28 eV (51%) in RPBE. RPBE has no dispersion term, so can put a state that dispersion binds, as it does a large adsorbed molecule, far too high. The methods' agreement is therefore also counted without it. A value “on a cluster” is a hybrid's on the slab, corrected to the named method on a cluster that is cut from it, and so isn't independent of that hybrid's."}, {"for": ["at two neighbouring atoms of a step's edge (C–SiH₂Cl and C–H)"], "about": "Plane-wave PAW DFT on slabs in the DFT code, with no zero-point terms. A learned potential proposed the structures, r²SCAN+rVV10 converged them, and any other method is a single point on those. This sort of step hasn't been checked against measurements. Where 17 of our saddles' energies from the gas were set against experiments, mostly for small molecules on silicon and metals, r²SCAN+rVV10 was off by 0.38 eV on average (70% of their mean size), and too low in 16. On the same structures the error was 0.30 eV (55%) in rev-vdW-DF2, 0.28 eV (51%) in RPBE. RPBE has no dispersion term, so can put a state that dispersion binds, as it does a large adsorbed molecule, far too high. The methods' agreement is therefore also counted without it."}], "members": [{"member": "at an atom of a step's edge and a top atom bonded to it (C–SiH₂Cl and Si–H)", "r²SCAN+rVV10": 2.84, "CCSD(T) on a cluster": 3.22, "HSE06-D3(BJ)": 2.88, "rev-vdW-DF2": 2.68, "RPBE": 2.46, "ωB97M-V": 3.21}, {"member": "at an atom of a step's edge and the lower terrace's nearest (C–SiH₂Cl and Si–H)", "r²SCAN+rVV10": 2.46, "CCSD(T) on a cluster": 2.8, "HSE06-D3(BJ)": 2.44, "rev-vdW-DF2": 2.26, "RPBE": 2.34, "ωB97M-V": 2.78}, {"member": "at two neighbouring atoms of a step's edge (C–SiH₂Cl and C–H)", "note": "Only a part of the step has a saddle."}], "agreement": {"margin": 0.03, "all methods but CCSD(T) on a cluster and RPBE": {"on_each_member's_sign": {"agree": 2, "disagree": 0}, "on_each_pair's_order": {"agree": 1, "disagree": 0}}, "all methods": {"on_each_member's_sign": {"agree": 2, "disagree": 0}, "on_each_pair's_order": {"agree": 1, "disagree": 0}}, "HSE06-D3(BJ) against r²SCAN+rVV10": {"on_each_member's_sign": {"agree": 2, "disagree": 0}, "on_each_pair's_order": {"agree": 1, "disagree": 0}, "mean_difference": 0.01, "mean_absolute_difference_as_percent_of_the_mean_size": 1.1, "mean_absolute_difference_in_changes_between_members_as_percent_of_their_mean_size": 15.8}, "rev-vdW-DF2 against r²SCAN+rVV10": {"on_each_member's_sign": {"agree": 2, "disagree": 0}, "on_each_pair's_order": {"agree": 1, "disagree": 0}, "mean_difference": -0.18, "mean_absolute_difference_as_percent_of_the_mean_size": 6.8, "mean_absolute_difference_in_changes_between_members_as_percent_of_their_mean_size": 10.5}, "ωB97M-V against r²SCAN+rVV10": {"on_each_member's_sign": {"agree": 2, "disagree": 0}, "on_each_pair's_order": {"agree": 1, "disagree": 0}, "mean_difference": 0.345, "mean_absolute_difference_as_percent_of_the_mean_size": 13.0, "mean_absolute_difference_in_changes_between_members_as_percent_of_their_mean_size": 13.2}, "CCSD(T) on a cluster against r²SCAN+rVV10": {"on_each_member's_sign": {"agree": 2, "disagree": 0}, "on_each_pair's_order": {"agree": 1, "disagree": 0}, "mean_difference": 0.36, "mean_absolute_difference_as_percent_of_the_mean_size": 13.6, "mean_absolute_difference_in_changes_between_members_as_percent_of_their_mean_size": 10.5}, "RPBE against r²SCAN+rVV10": {"on_each_member's_sign": {"agree": 2, "disagree": 0}, "on_each_pair's_order": {"agree": 1, "disagree": 0}, "mean_difference": -0.25, "mean_absolute_difference_as_percent_of_the_mean_size": 9.4, "mean_absolute_difference_in_changes_between_members_as_percent_of_their_mean_size": 68.4}}}, {"quantity": "the largest rise on the whole way from the reactants to the products, any desorption included, in eV", "methods_and_checks": [{"for": ["at an atom of a step's edge and a top atom bonded to it (C–SiH₂Cl and Si–H)", "at an atom of a step's edge and the lower terrace's nearest (C–SiH₂Cl and Si–H)"], "about": "Plane-wave PAW DFT on slabs in the DFT code, with no zero-point terms. A learned potential proposed the structures, r²SCAN+rVV10 converged them, and any other method is a single point on those. This sort of step hasn't been checked against measurements. Where 17 of our saddles' energies from the gas were set against experiments, mostly for small molecules on silicon and metals, r²SCAN+rVV10 was off by 0.38 eV on average (70% of their mean size), and too low in 16. On the same structures the error was 0.30 eV (55%) in rev-vdW-DF2, 0.28 eV (51%) in RPBE. RPBE has no dispersion term, so can put a state that dispersion binds, as it does a large adsorbed molecule, far too high. The methods' agreement is therefore also counted without it. A value “on a cluster” is a hybrid's on the slab, corrected to the named method on a cluster that is cut from it, and so isn't independent of that hybrid's."}, {"for": ["at two neighbouring atoms of a step's edge (C–SiH₂Cl and C–H)"], "about": "Plane-wave PAW DFT on slabs in the DFT code, with no zero-point terms. A learned potential proposed the structures, r²SCAN+rVV10 converged them, and any other method is a single point on those. This sort of step hasn't been checked against measurements. Where 17 of our saddles' energies from the gas were set against experiments, mostly for small molecules on silicon and metals, r²SCAN+rVV10 was off by 0.38 eV on average (70% of their mean size), and too low in 16. On the same structures the error was 0.30 eV (55%) in rev-vdW-DF2, 0.28 eV (51%) in RPBE. RPBE has no dispersion term, so can put a state that dispersion binds, as it does a large adsorbed molecule, far too high. The methods' agreement is therefore also counted without it."}], "members": [{"member": "at an atom of a step's edge and a top atom bonded to it (C–SiH₂Cl and Si–H)", "r²SCAN+rVV10": 2.84, "CCSD(T) on a cluster": 3.22, "HSE06-D3(BJ)": 2.88, "rev-vdW-DF2": 2.68, "RPBE": 2.46, "ωB97M-V": 3.21}, {"member": "at an atom of a step's edge and the lower terrace's nearest (C–SiH₂Cl and Si–H)", "r²SCAN+rVV10": 2.46, "CCSD(T) on a cluster": 2.8, "HSE06-D3(BJ)": 2.44, "rev-vdW-DF2": 2.26, "RPBE": 2.34, "ωB97M-V": 2.78}, {"member": "at two neighbouring atoms of a step's edge (C–SiH₂Cl and C–H)", "note": "Its own record lists a doubt. One of its bonds parts where no saddle was located, so its value may be too low.", "r²SCAN+rVV10": 3.42, "HSE06-D3(BJ)": 3.42, "rev-vdW-DF2": 3.19, "RPBE": 3.13, "ωB97M-V": 3.65}], "agreement": {"margin": 0.03, "all methods but CCSD(T) on a cluster and RPBE": {"on_each_member's_sign": {"agree": 3, "disagree": 0}, "on_each_pair's_order": {"agree": 3, "disagree": 0}}, "all methods": {"on_each_member's_sign": {"agree": 3, "disagree": 0}, "on_each_pair's_order": {"agree": 3, "disagree": 0}}, "HSE06-D3(BJ) against r²SCAN+rVV10": {"on_each_member's_sign": {"agree": 3, "disagree": 0}, "on_each_pair's_order": {"agree": 3, "disagree": 0}, "mean_difference": 0.00667, "mean_absolute_difference_as_percent_of_the_mean_size": 0.7, "mean_absolute_difference_in_changes_between_members_as_percent_of_their_mean_size": 6.3}, "rev-vdW-DF2 against r²SCAN+rVV10": {"on_each_member's_sign": {"agree": 3, "disagree": 0}, "on_each_pair's_order": {"agree": 3, "disagree": 0}, "mean_difference": -0.197, "mean_absolute_difference_as_percent_of_the_mean_size": 6.8, "mean_absolute_difference_in_changes_between_members_as_percent_of_their_mean_size": 7.3}, "ωB97M-V against r²SCAN+rVV10": {"on_each_member's_sign": {"agree": 3, "disagree": 0}, "on_each_pair's_order": {"agree": 3, "disagree": 0}, "mean_difference": 0.307, "mean_absolute_difference_as_percent_of_the_mean_size": 10.6, "mean_absolute_difference_in_changes_between_members_as_percent_of_their_mean_size": 14.6}, "RPBE against r²SCAN+rVV10": {"on_each_member's_sign": {"agree": 3, "disagree": 0}, "on_each_pair's_order": {"agree": 3, "disagree": 0}, "mean_difference": -0.263, "mean_absolute_difference_as_percent_of_the_mean_size": 9.1, "mean_absolute_difference_in_changes_between_members_as_percent_of_their_mean_size": 27.1}, "CCSD(T) on a cluster against r²SCAN+rVV10": {"on_each_member's_sign": {"agree": 2, "disagree": 0}, "on_each_pair's_order": {"agree": 1, "disagree": 0}, "mean_difference": 0.36, "mean_absolute_difference_as_percent_of_the_mean_size": 13.6, "mean_absolute_difference_in_changes_between_members_as_percent_of_their_mean_size": 10.5}}}, {"quantity": "the reaction energy, in eV", "methods_and_checks": [{"for": ["at an atom of a step's edge and a top atom bonded to it (C–SiH₂Cl and Si–H)", "at an atom of a step's edge and the lower terrace's nearest (C–SiH₂Cl and Si–H)"], "about": "Plane-wave PAW DFT on slabs in the DFT code, with no zero-point terms. A learned potential proposed the structures, r²SCAN+rVV10 converged them, and any other method is a single point on those. This sort of step hasn't been checked against measurements. Where 17 of our saddles' energies from the gas were set against experiments, mostly for small molecules on silicon and metals, r²SCAN+rVV10 was off by 0.38 eV on average (70% of their mean size), and too low in 16. On the same structures the error was 0.30 eV (55%) in rev-vdW-DF2, 0.28 eV (51%) in RPBE. RPBE has no dispersion term, so can put a state that dispersion binds, as it does a large adsorbed molecule, far too high. The methods' agreement is therefore also counted without it. A value “on a cluster” is a hybrid's on the slab, corrected to the named method on a cluster that is cut from it, and so isn't independent of that hybrid's."}, {"for": ["at two neighbouring atoms of a step's edge (C–SiH₂Cl and C–H)"], "about": "Plane-wave PAW DFT on slabs in the DFT code, with no zero-point terms. A learned potential proposed the structures, r²SCAN+rVV10 converged them, and any other method is a single point on those. This sort of step hasn't been checked against measurements. Where 17 of our saddles' energies from the gas were set against experiments, mostly for small molecules on silicon and metals, r²SCAN+rVV10 was off by 0.38 eV on average (70% of their mean size), and too low in 16. On the same structures the error was 0.30 eV (55%) in rev-vdW-DF2, 0.28 eV (51%) in RPBE. RPBE has no dispersion term, so can put a state that dispersion binds, as it does a large adsorbed molecule, far too high. The methods' agreement is therefore also counted without it."}], "members": [{"member": "at an atom of a step's edge and a top atom bonded to it (C–SiH₂Cl and Si–H)", "r²SCAN+rVV10": 2.73, "CCSD(T) on a cluster": 2.81, "HSE06-D3(BJ)": 2.77, "rev-vdW-DF2": 2.58, "RPBE": 2.08, "ωB97M-V": 2.87}, {"member": "at an atom of a step's edge and the lower terrace's nearest (C–SiH₂Cl and Si–H)", "r²SCAN+rVV10": 1.6, "CCSD(T) on a cluster": 1.61, "HSE06-D3(BJ)": 1.55, "rev-vdW-DF2": 1.43, "RPBE": 1.01, "ωB97M-V": 1.69}, {"member": "at two neighbouring atoms of a step's edge (C–SiH₂Cl and C–H)", "note": "Its own record lists a doubt.", "r²SCAN+rVV10": 3.32, "HSE06-D3(BJ)": 3.31, "rev-vdW-DF2": 3.1, "RPBE": 2.61, "ωB97M-V": 3.38}], "agreement": {"margin": 0.03, "all methods but CCSD(T) on a cluster and RPBE": {"on_each_member's_sign": {"agree": 3, "disagree": 0}, "on_each_pair's_order": {"agree": 3, "disagree": 0}}, "all methods": {"on_each_member's_sign": {"agree": 3, "disagree": 0}, "on_each_pair's_order": {"agree": 3, "disagree": 0}}, "HSE06-D3(BJ) against r²SCAN+rVV10": {"on_each_member's_sign": {"agree": 3, "disagree": 0}, "on_each_pair's_order": {"agree": 3, "disagree": 0}, "mean_difference": -0.00667, "mean_absolute_difference_as_percent_of_the_mean_size": 1.3, "mean_absolute_difference_in_changes_between_members_as_percent_of_their_mean_size": 5.2}, "rev-vdW-DF2 against r²SCAN+rVV10": {"on_each_member's_sign": {"agree": 3, "disagree": 0}, "on_each_pair's_order": {"agree": 3, "disagree": 0}, "mean_difference": -0.18, "mean_absolute_difference_as_percent_of_the_mean_size": 7.1, "mean_absolute_difference_in_changes_between_members_as_percent_of_their_mean_size": 4.1}, "ωB97M-V against r²SCAN+rVV10": {"on_each_member's_sign": {"agree": 3, "disagree": 0}, "on_each_pair's_order": {"agree": 3, "disagree": 0}, "mean_difference": 0.0967, "mean_absolute_difference_as_percent_of_the_mean_size": 3.8, "mean_absolute_difference_in_changes_between_members_as_percent_of_their_mean_size": 4.7}, "RPBE against r²SCAN+rVV10": {"on_each_member's_sign": {"agree": 3, "disagree": 0}, "on_each_pair's_order": {"agree": 3, "disagree": 0}, "mean_difference": -0.65, "mean_absolute_difference_as_percent_of_the_mean_size": 25.5, "mean_absolute_difference_in_changes_between_members_as_percent_of_their_mean_size": 7.0}, "CCSD(T) on a cluster against r²SCAN+rVV10": {"on_each_member's_sign": {"agree": 2, "disagree": 0}, "on_each_pair's_order": {"agree": 1, "disagree": 0}, "mean_difference": 0.045, "mean_absolute_difference_as_percent_of_the_mean_size": 2.1, "mean_absolute_difference_in_changes_between_members_as_percent_of_their_mean_size": 6.2}}}]}